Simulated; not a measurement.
{"formula": "La3GaO", "space_group": "Pm-3m", "property": "plasma frequency and Fermi velocity", "method": {"name": "r²SCAN+rVV10", "program": "The DFT code and BoltzTraP2 26.3.1", "known_error": "In our tests on 28 metals, its plasma frequencies missed the measured ones by 13% in the median and were mostly too high, most of all in the magnets Fe and FeSn, at 1.7 and 2.6 times the measured."}, "notes": ["BoltzTraP2 interpolated the bands from 84 irreducible k-points. The sums over the Fermi surface are at 300 K, without spin–orbit coupling. The plasma frequency is Drude's, unscreened. All electrons are taken to have one mean free path λ, which isn't calculated. Correlations that make electrons heavier are left out."], "structure": {"cell": {"a": 4.986}, "sites": [["La", "3c", 0, 0.5, 0.5], ["Ga", "1a", 0, 0, 0], ["O", "1b", 0.5, 0.5, 0.5]], "relaxed_in": "r²SCAN+rVV10", "starting_structure": "a calculated one, made by putting other elements into a structure from the Materials Project or the Crystallography Open Database and relaxing it with the learned potential PET-OMat"}, "values": {"plasma_frequency_eV": 4.0, "rms_fermi_velocity_1e5_m_per_s": 5.44, "resistivity_times_mean_free_path_1e-16_ohm_m2": 17.0}, "ground_state": {"method": "r²SCAN+rVV10", "program": "dft", "energy_above_hull_meV_per_atom": 1, "magnetic_order": "none"}, "run_times": {"this_property": ["r²SCAN+rVV10 single point with band energies, 2 runs (5 atoms, 500 k-points): 8 s (bands at 40 k-points) and 8 s (bands at 84 k-points) on 4 vCPUs (AMD EPYC).", "r²SCAN+rVV10 single point with band energies (5 atoms, 500 k-points, bands at 320 k-points): 6 s on 16 vCPUs (AMD EPYC).", "BoltzTraP2, band interpolation and Boltzmann transport, 2 runs (5 atoms, 8 bands): 4 s (84 irreducible k-points) and 5 s (40 irreducible k-points) on 4 vCPUs (AMD EPYC).", "Together these used 3.3 vCPU-minutes."]}}